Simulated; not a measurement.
{"formula": "CsTbCdSe3", "space_group": "Cmcm", "property": "relaxed structure and ground state", "method": {"name": "r²SCAN", "program": "our DFT code", "in_general": "The crystal is relaxed with density functional theory in our DFT code, a plane-wave PAW code, using r²SCAN, a meta-GGA functional, with spin. DFT starts from a learned potential's guess (PET-MAD or PET-OMat) where that lies near the starting structure, and from the starting structure too where the guess goes far. A few collinear magnetic orders are tried wherever a moment survives, and the relaxation keeps the starting symmetry unless such an order lowers it. All this is at 0 K, for perfectly ordered crystals, without zero-point energy, spin–orbit coupling, a Hubbard U or long-range dispersion forces.", "caveats": ["Holding 4f in the core leaves false steps in formation energy. Beyond La's own error against measurement, our sesquioxides in plain r²SCAN are bound too weakly by 0.4 eV for each Pr, 0.25 for Nd and 0.1 for Sm, and too strongly by up to 0.1 for Tb to Er and 0.2 for Tm.", "The steps are smaller in alloys. The energy above competing phases mostly cancels these steps. A frozen 4f shell overstates the lanthanides' contraction. In our r²SCAN tests against measured cells, insulators' volumes were typically 2% too large with Pr or Nd and 1 to 2% too small with Dy to Tm, against 0.5% too large with Y, La or Lu.", "Our PAW files hold the 4f electrons of Tb in the core, as those of a trivalent ion, so its 4f moments and levels are left out unless a method treats that shell by name."]}, "notes": ["Tb is calculated as trivalent, with its 4f electrons held in the core, so their moment and levels are left out. Its PAW file is pslibrary's, regenerated by Quantum ESPRESSO 7.5's atomic code with an added f projector that was set by agreement with VASP.", "Holding 4f in the core leaves false steps in formation energy. Beyond La's own error against measurement, our sesquioxides in plain r²SCAN are bound too weakly by 0.4 eV for each Pr, 0.25 for Nd and 0.1 for Sm, and too strongly by up to 0.1 for Tb to Er and 0.2 for Tm. Gd's and Lu's, with 4f in the valence, are 0.15 and 0.2 too weak on that scale. The steps are smaller in alloys. The energy above competing phases mostly cancels these steps. A frozen 4f shell overstates the lanthanides' contraction. In our r²SCAN tests against measured cells, insulators' volumes were typically 2% too large with Pr or Nd and 1 to 2% too small with Dy to Tm, against 0.5% too large with Y, La or Lu."], "structure": {"cell": {"a": 4.285, "b": 16.128, "c": 11.176}, "sites": [["Cs", "4c", 0, 0.257, 0.25], ["Tb", "4a", 0, 0, 0], ["Cd", "4c", 0, 0.5412, 0.25], ["Se", "4c", 0, 0.9412, 0.25], ["Se", "8f", 0, 0.3816, 0.546]], "relaxed_in": "r²SCAN", "starting_structure": "a measured one from the Crystallography Open Database", "before_relaxation": {"space_group": "Cmcm", "cell": {"a": 4.261, "b": 15.832, "c": 11.11}, "sites": [["Cs", "4c", 0, 0.2574, 0.25], ["Tb", "4a", 0, 0, 0], ["Cd", "4c", 0, 0.5416, 0.25], ["Se", "4c", 0, 0.9402, 0.25], ["Se", "8f", 0, 0.3793, 0.546]]}}, "values": {"volume_Å3_per_atom": 32.18, "density_g_per_cm3": 5.51, "band_gap_eV": 2.66, "least_direct_gap_eV": 2.66, "magnetic_order_without_4f_moments": "none"}, "measured": ["Measured at 153 K: a = 4.261 Å, b = 15.832 Å and c = 11.110 Å (Mitchell et al., Inorganic Chemistry, 2003; COD 4313793). The relaxed volume is 3.0% larger. In the measured cell, the relaxed fractional coordinates put every atom within 0.04 Å of its measured place."], "notes_on_the_results": {"notes": ["Relaxed CsTbCdSe₃: space group Cmcm, 12 atoms in the primitive cell, 32.18 Å³ per atom, 5.51 g/cm³", "Neighbours: Cs has 8 Se (2 at 3.66, 4 at 3.84 and 2 at 3.87 Å). Tb has 6 Se (4 at 2.92 and 2 at 2.95 Å) [TbSe₆ octahedron, angles 85 to 95°]. Cd has 4 Se (2 at 2.60 and 2 at 2.68 Å) [CdSe₄ tetrahedron, angles 106 to 123°]. Se1 has 2 Cd at 2.68 Å (106° apart), 2 Tb at 2.95 Å and 2 Cs at 3.66 Å. Se2 has 1 Cd at 2.60 Å, 2 Tb at 2.92 Å and 3 Cs (2 at 3.84 and 1 at 3.87 Å). The shortest Tb–Cd distance is 3.58 Å.", "Formation energy: −1.616 eV per atom, from bcc Cs (space group Im-3m), hcp Tb (space group P6_3/mmc; taken without spin, though weak 5d moments would lower it by about 20 meV per atom), hcp Cd (space group P6_3/mmc) and trigonal Se (space group P3_121).", "Magnetism: no moments survive from a start with parallel spins. Tb's 4f moment is left out, since its 4f electrons are held in the core.", "Band gap (r²SCAN): 2.66 eV, direct, at Γ."]}, "run_times": {"this_calculation": ["Our DFT code, r²SCAN single point, 2 runs (12 atoms): 13 s (120 k-points) and 18 s (24 k-points, spin-polarised) on 4 vCPUs (AMD EPYC).", "Our DFT code, r²SCAN relaxation (12 atoms, 24 k-points, 5 steps): 18 s on 4 vCPUs (AMD EPYC).", "Our DFT code, r²SCAN single point with band energies (12 atoms, 24 k-points, bands at 49 k-points): 8 s on 16 vCPUs (Intel Xeon).", "Our DFT code, r²SCAN single point with band energies (12 atoms, 24 k-points, bands at 8 k-points): 23 s on 4 vCPUs (AMD EPYC).", "Together these used 6.9 vCPU-minutes."]}}